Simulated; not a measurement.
{"formula": "ZnS", "space_group": "R3m", "property": "point defect", "of": {"defect": "Ho on Zn's site", "site": ["Zn", "3a", 0, 0, 0.4001]}, "method": {"name": "r²SCAN supercell at one k-point, searched from several starting structures in PBEsol, corrected for its size, and set against HSE06's band edges, with the 4f electrons of Ho held in the core, as many as Ho³⁺ has", "program": "VASP 6.6.1, with our DFT code for the band edges and the permittivity, and pydefect 0.10.1 for the correction", "known_error": "This sort of defect wasn't checked systematically, but donors' levels deeper than 0.1 eV were 0.4 eV from measured ones on average, and anion vacancies' 0.6 eV; any level at which the 4f shell of Ho gains or loses an electron is missing, and so is any charge that needs one; formation energies were 0.5 eV off for Schottky and Frenkel pairs, nearly all in halides, and a like calculation of neutral oxygen vacancies was 0.8 eV off."}, "notes": ["The 4f electrons of Ho are held in the core, so any band edge, level or trapping that they would bring is left out.", "The remaining notes are on the crystal's structure and ground state.", "The gap in r²SCAN is typically 20 to 30% too narrow, by our tests."], "caution": "Some of these results are doubtful; see the notes after them.", "structure": {"cell": {"a": 3.807, "c": 46.802}, "sites": [["Zn", "3a", 0, 0, 0], ["Zn", "3a", 0, 0, 0.1334], ["Zn", "3a", 0, 0, 0.2667], ["Zn", "3a", 0, 0, 0.4001], ["Zn", "3a", 0, 0, 0.5335], ["S", "3a", 0, 0, 0.0499], ["S", "3a", 0, 0, 0.1833], ["S", "3a", 0, 0, 0.3166], ["S", "3a", 0, 0, 0.45], ["S", "3a", 0, 0, 0.5834]], "relaxed_in": "r²SCAN", "starting_structure": "a measured one from the Crystallography Open Database"}, "values": {"host_band_gap_eV": 3.42, "stable_charges": [1, 0, -1], "transition_levels": [{"charges": "+1/0", "above_valence_band_eV": 3.38, "below_conduction_band_eV": 0.04, "kind": "shallow donor"}, {"charges": "0/-1", "above_valence_band_eV": 3.4, "below_conduction_band_eV": 0.03}], "formation_energy_with_fermi_level_at_valence_band_top_eV": {"+1": -0.64, "0": 2.74, "-1": 6.14, "-2": 10.56}, "formation_energy_with_fermi_level_in_mid_gap_eV": 1.07, "growth_for_these_energies": {"favours_the_defect": "most", "chemical_potentials_from_elements_at_0_K_eV": {"Ho": -3.07, "Zn": 0.0}, "in_equilibrium_with": ["elemental Zn", "solid Ho₂S₃ from the Materials Project"]}}, "ground_state": {"method": "r²SCAN", "program": "our DFT code", "energy_above_hull_meV_per_atom": 0, "magnetic_order": "none"}, "notes_on_the_results": {"notes": ["Charges from +1 to −3 were calculated, in a supercell of 70 atoms whose images lie 10.1 Å apart. There, at one k-point, VASP relaxed 20 defect structures with PBEsol, and then, with r²SCAN, the best at each charge that the defect held. A relaxation stops, often at its first step in the second functional, once it is predicted to gain under 4 meV more in the first or 8 meV in the second, and that gain is counted. One that runs out of steps may have up to 50 meV left. The size correction (after Kumagai and Oba) uses a static permittivity of 8.3 to 8.7 by axis. Of three sites it is on the one that is lowest at a charge of +1, by 0.02 and 0.07 eV in PBEsol. Its other charges were started only there, and on another site its levels may differ. Of the five sites that Zn has, only three were calculated.", "Aligned by the mean electrostatic potential, HSE06's valence-band top lies 0.46 eV below r²SCAN's, and its conduction-band bottom 0.20 eV above r²SCAN's, whose gap is 2.77 eV with the supercell's settings. Unless it is said below, a deep level stays put while those edges move, so its depth changes by that edge's shift.", "The level (+1/0) is shallow: no deeper state of its electron was found by a search that began in PBEsol, and a hydrogen-like model with a calculated band mass of 0.21 free-electron masses binds it by roughly 0.039 eV.", "At a charge of +1, it has 4 S at 2.56 Å, where Zn had 4 S at 2.33 Å. At a charge of −1, it has 4 S at 2.55 to 2.64 Å and 2 Zn at 2.91 to 3.01 Å, where Zn had 4 S at 2.33 Å, and 2 Zn atoms have moved 0.7 to 0.9 Å towards the defect's site.", "With the Fermi level at the valence-band top, the formation energy is 14.34 eV at a charge of −3. By these runs that charge is never stable, and in a larger cell the defect may not keep it.", "With the Fermi level less than 0.64 eV above the valence-band top its energy is below zero, so it would form until it had pushed the Fermi level back.", "The level (0/−1) lies so near the conduction-band bottom that the charge −1 may not be stable. Only the nearest neighbours are listed, so longer bonds may be left out. HSE06 often makes so wide a gap too narrow, by a few tenths of an eV or, in the widest, by over 2 eV, so levels may lie further from one edge or both than is given, and one just inside the true gap may be missed. The edges' error also passes into the formation energies of charged states, and of those with a shallow or localised carrier.", "Another form of this crystal is 2 meV per atom lower, so this one may be unstable to a distortion that this supercell can't hold."]}, "run_times": {"this_property": ["Our DFT code, r²SCAN single point (10 atoms, 64 k-points): 6 s on 4 vCPUs (Intel Xeon).", "Our DFT code, HSE06 single point (10 atoms, 64 k-points): 31 s on 16 vCPUs (Intel Xeon).", "Our DFT code, r²SCAN single point with band energies (10 atoms, 121 k-points, bands at 4 k-points): 17 s on 4 vCPUs (Intel Xeon).", "Our DFT code, r²SCAN DFPT Γ-point phonons, permittivity and Born charges with their ground state (10 atoms, 100 k-points, 240-point k-mesh for the field's response in a reduced basis): 8.2 min on 16 vCPUs (Intel Xeon).", "pydefect, finite-size charge corrections, 29 runs: 2 to 4 s each on 4 vCPUs (AMD EPYC), summing to 73 s.", "Its runs, timed or not, include those on the perfect crystal, and any on an element, but not those behind its hull of competing phases."]}}